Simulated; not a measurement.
{"formula": "SrMnC", "space_group": "P4/nmm", "property": "Bader charges", "method": {"name": "r²SCAN+rVV10, with Bader's analysis of the density", "program": "our DFT code", "known_error": "In our tests on over 100 crystals, our DFT code's and VASP's mean charges of an element differed by 0.01 e in the median, and by about 0.3 e at most, in perchlorates, where our DFT code's match a calculation with all the electrons."}, "notes": ["A Bader charge is not an oxidation state: in a salt it's usually smaller, and in an alloy it also counts how the atoms share the space.", "Our own script averages the atoms' charges, and gives any maximum of the density on a bond between two like atoms of a non-metal or metalloid to those atoms.", "Electrons between the atoms, as in an electride, count as an atom's unless the density has a maximum there.", "The remaining notes are on the crystal's structure and ground state.", "r²SCAN+rVV10 can give a metal moments that are too large, or that the real one lacks, and can choose the wrong order."], "values": {"mean_charges_e": {"Sr": 1.03, "Mn": 0.8, "C": -1.73}, "mean_basin_volumes_Å3": {"Sr": 25.3, "Mn": 9.9, "C": 17.4}, "electrons_outside_the_atoms_per_formula_unit": 0.1}, "structure": {"origin_choice": 2, "cell": {"a": 3.482, "c": 9.015}, "sites": [["Sr", "2c", 0.25, 0.25, 0.2975], ["Mn", "2a", 0.75, 0.25, 0], ["C", "2c", 0.25, 0.25, 0.8884]], "relaxed_in": "r²SCAN+rVV10", "starting_structure": "a calculated one from the Alexandria database"}, "ground_state": {"method": "r²SCAN+rVV10", "program": "our DFT code", "energy_above_hull_meV_per_atom": 47, "magnetic_order": "antiferromagnetic"}, "notes_on_the_results": {"notes": ["The density has maxima away from the nuclei, whose 0.10 electrons per formula unit belong to no atom.", "The basins leave out 4% of the cell, where the density is under 0.001 electrons per bohr³ or belongs to no atom."]}, "run_times": {"this_property": ["Our DFT code, r²SCAN+rVV10 single point with Bader charges (12 atoms, 392 k-points, spin-polarised): 26 s on 16 vCPUs (AMD EPYC)."]}}